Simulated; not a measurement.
{"formula": "Na2Mn2Fe(PO4)3", "space_group": "C2", "property": "relaxed structure and formation energy", "method": {"name": "r²SCAN+U (U = 1.7 eV on Mn and 2.5 eV on Fe)", "program": "dft", "known_error": "On oxides and halides with a U in our tests, it missed measured formation enthalpies by 0.03 eV per atom and volumes by 1% on average. Its competing phases and elements may have used any of our builds. Put on one zero, their energies agreed within 0.13 meV per atom in nine of ten, but about one magnetic run in fifty ended in another state."}, "notes": ["A learned potential took the relaxation's first steps, and DFT finished it. No distortion of lower symmetry was looked for, except any that an order of spins or orbitals brings, so the crystal may be unstable against one.", "The hull is built from a list of measured and predicted phases of these elements, in the same method. Most of those were relaxed by a learned potential and then loosely by DFT, which in a few left the potential's cell as it was.", "The energies of the metals with a U, and of O₂, F₂ and Cl₂, each have a shift that is fitted to measured formation enthalpies.", "A label such as Na1 counts that element's sites, in the structure's order.", "The formation energy is relative to bcc Na, Mn's fitted energy, Fe's fitted energy, black P (measured enthalpies usually start from red P or else from white P, which lies higher) and O₂'s fitted energy.", "Our list of phases has no other structure of this formula, so none was compared.", "The relaxed crystal is itself among the listed phases, one from the Materials Project.", "In our tests on oxides, the gap in r²SCAN with a U missed measured ones by 0.5 eV on average, and was about as often too wide as too narrow.", "r²SCAN+U can choose the wrong magnetic order, or give one to a crystal that really has none."], "values": {"formation_energy_eV_per_atom": -2.412, "energy_above_hull_meV_per_atom": 4, "band_gap_eV": 0.88, "gap_is_direct": false, "least_direct_gap_eV": 0.9, "density_g_per_cm3": 3.67, "volume_Å3_per_atom": 11.24, "magnetic_order": "ferrimagnetic", "kind_of_order_is_decided_in_this_method": true, "net_moment_μB_per_formula_unit": 5.0, "dimensions_of_bonding": 3, "is_polar": true, "nearest_neighbours_Å": {"P–O": 1.52, "Fe–O": 1.95, "Mn–O": 2.03, "Na–O": 2.29}, "neighbours": {"Na1": "8 O at 2.51 to 2.80 Å [2 more O at 3.22 Å]", "Na2": "6 O (2 at 2.34, 2 at 2.61 and 2 at 2.66 Å) [4 more O at 3.14 to 3.19 Å]", "Na3": "8 O (6 at 2.29 to 2.59 and 2 at 2.95 to 3.06 Å) [3 more O at 3.60 to 3.70 Å]", "Mn1 and Mn2": "6 O at 2.19 to 2.30 Å", "Mn3": "6 O at 2.03 to 2.28 Å [MnO₆ octahedron, uneven bonds, angles 78 to 111°]", "Fe": "6 O at 1.95 to 2.14 Å [FeO₆ octahedron, angles 81 to 110°]", "P1, P2, P3 and P4": "4 O at 1.52 to 1.57 Å", "O1 and O7": "1 P at 1.54 Å, 2 Mn at 2.12 to 2.23 Å and 1 Na at 2.66 to 2.74 Å", "O2": "1 P at 1.57 Å, 1 Fe at 2.02 Å (P–O–Fe 127°), 1 Mn at 2.30 Å and 1 Na at 2.80 Å", "O3": "1 P at 1.52 Å, 1 Mn at 2.03 Å (P–O–Mn 131°) and 2 Na at 2.29 and 3.06 Å", "O4": "1 P at 1.55 Å, 1 Fe at 1.95 Å (P–O–Fe 130°) and 2 Na at 2.35 and 2.95 Å", "O5, O6 and O8": "1 P at 1.53 Å, 1 Mn at 2.11 to 2.22 Å and 2 Na at 2.34 to 2.59 Å", "O9, O11 and O12": "1 P at 1.55 to 1.57 Å, 1 Fe at 2.06 to 2.14 Å and 1 Mn at 2.19 to 2.28 Å", "O10": "1 P at 1.56 Å, 1 Fe at 2.02 Å (P–O–Fe 139°) and 2 Na at 2.51 and 2.61 Å"}, "shortest_distances_of_other_pairs_Å": {"Na–P": 3.13, "Na–Mn": 3.21, "Mn–Fe": 3.22, "Na–Na": 3.25, "Mn–Mn": 3.34, "Na–Fe": 3.35}, "lowest_mixture_of_other_formulas": [{"formula": "NaMnFe(PO4)2", "space_group": "P-1", "share_of_atoms": 0.65, "formation_energy_eV_per_atom": -2.379, "structure_is_from": "the Materials Project"}, {"formula": "NaMnPO4", "space_group": "Pnma", "share_of_atoms": 0.35, "formation_energy_eV_per_atom": -2.485, "structure_is_from": "the Materials Project"}], "energy_above_that_mixture_meV_per_atom": 4}, "structure": {"cell": {"a": 11.999, "b": 12.61, "c": 6.527, "beta": 114.4}, "sites": [["Na", "2a", 0, 0, 0], ["Na", "2b", 0, 0.0463, 0.5], ["Na", "4c", 0, 0.5141, 0.2493], ["Mn", "2a", 0, 0.2832, 0], ["Mn", "2b", 0, 0.7423, 0.5], ["Mn", "4c", 0.2205, 0.1668, 0.8928], ["Fe", "4c", 0.2222, 0.8544, 0.3842], ["P", "2a", 0, 0.7288, 0], ["P", "2b", 0, 0.3023, 0.5], ["P", "4c", 0.2339, 0.9038, 0.8744], ["P", "4c", 0.2354, 0.1205, 0.3794], ["O", "4c", 0.0387, 0.2325, 0.711], ["O", "4c", 0.0487, 0.8019, 0.2135], ["O", "4c", 0.0945, 0.6559, 0.9758], ["O", "4c", 0.102, 0.3782, 0.5033], ["O", "4c", 0.1298, 0.6108, 0.5767], ["O", "4c", 0.1305, 0.4179, 0.0746], ["O", "4c", 0.1549, 0.1699, 0.1488], ["O", "4c", 0.1618, 0.0074, 0.8454], ["O", "4c", 0.1705, 0.8408, 0.6479], ["O", "4c", 0.178, 0.0092, 0.3787], ["O", "4c", 0.2227, 0.8406, 0.0684], ["O", "4c", 0.2251, 0.1913, 0.5649]], "relaxed_in": "r²SCAN+U (U = 1.7 eV on Mn and 2.5 eV on Fe)", "before_relaxation": {"source": "a calculated one from the Materials Project", "space_group": "C2", "cell": {"a": 12.142, "b": 12.764, "c": 6.609, "beta": 114.33}, "sites": [["Na", "2a", 0, 0, 0], ["Na", "2b", 0, 0.0384, 0.5], ["Na", "4c", 0.0001, 0.5173, 0.2491], ["Mn", "2a", 0, 0.2857, 0], ["Mn", "2b", 0, 0.7456, 0.5], ["Mn", "4c", 0.2207, 0.1714, 0.8903], ["Fe", "4c", 0.2222, 0.8583, 0.3849], ["P", "2a", 0, 0.7322, 0], ["P", "2b", 0, 0.3038, 0.5], ["P", "4c", 0.2349, 0.9088, 0.8772], ["P", "4c", 0.2366, 0.1252, 0.3775], ["O", "4c", 0.0385, 0.2343, 0.7101], ["O", "4c", 0.0488, 0.8058, 0.2129], ["O", "4c", 0.0939, 0.66, 0.9755], ["O", "4c", 0.1014, 0.3796, 0.5014], ["O", "4c", 0.1291, 0.6142, 0.5785], ["O", "4c", 0.1304, 0.4211, 0.0742], ["O", "4c", 0.1579, 0.1768, 0.1506], ["O", "4c", 0.1643, 0.0122, 0.8534], ["O", "4c", 0.1688, 0.849, 0.6472], ["O", "4c", 0.1783, 0.0143, 0.3741], ["O", "4c", 0.2235, 0.8449, 0.0695], ["O", "4c", 0.2279, 0.1955, 0.5645]]}}, "notes_on_the_results": {"notes": ["Through its 8 O, Na1 shares edges with 2 Na, 3 Mn, 2 Fe and 3 P, and corners with 2 Mn and 2 P. Through its 6 O, Na2 shares edges with 2 Na, 2 Mn and 1 P, and corners with 2 Mn, 2 Fe and 4 P. Through its 8 O, Na3 shares faces with 2 Na, edges with 2 Mn and 2 P, and corners with 2 Mn, 2 Fe and 4 P. Through its 6 O, Mn1 shares edges with 3 Na and 2 Mn, and corners with 2 Na and 6 P. Through its 6 O, Mn2 shares edges with 2 Na and 2 Fe, and corners with 2 Na and 6 P. Through its 6 O, Mn3 shares edges with 2 Na, 1 Mn and 1 Fe, and corners with 2 Na and 6 P. Through its 6 O, Fe shares edges with 1 Na and 2 Mn, and corners with 3 Na and 6 P. Through their 4 O, P1 and P2 each share edges with 3 Na, and corners with 4 Mn and 2 Fe. Through its 4 O, P3 shares corners with 4 Na, 4 Mn and 2 Fe. Through its 4 O, P4 shares an edge with 1 Na, and corners with 3 Na, 4 Mn and 2 Fe.", "Occupations of the d shells' natural orbitals, out of 1 for each spin, with U = 2.5 eV on Fe and 1.7 eV on Mn: Mn1, majority 1.00 × 3, 0.99 × 2 and minority 0.07 × 2, 0.03, 0.02 × 2; Mn2, majority 1.00 × 3, 0.99 × 2 and minority 0.08, 0.06, 0.03, 0.02 × 2; Mn3, majority 1.00 × 2, 0.99 × 2, 0.98 and minority 0.09, 0.08, 0.03 × 2, 0.02; Fe, majority 1.00 × 3, 0.99 × 2 and minority 0.23, 0.21, 0.11, 0.09, 0.08.", "The band gap is indirect, from a point near k = (0.59, 0.02, −0.5) to the zone-boundary point k = (1, 0, −0.5). At their nearest, the two edges' k-points lie 0.24 Å⁻¹ apart. Both edges of the gap belong to the majority spin. The least direct gap within one spin lies at a point near k = (0.67, 0, −0.5). Here k is in the reciprocal axes of the conventional cell."]}, "run_times": {"relaxation_and_ground_state": ["The learned potential PET-OMat, first guess at the structure, which DFT may not use (40 atoms): 9 s on 4 vCPUs (Intel Xeon).", "r²SCAN+U single point, 36 runs (spin-polarised): from 11 s (40 atoms, 32 k-points, light settings) to 4.0 min (80 atoms, 45 k-points) on 16 vCPUs, summing to 18 min.", "r²SCAN+U relaxation, 3 runs (spin-polarised, 5 steps): from 34 s to 60 s (both of those: 40 atoms, 45 k-points) on 16 vCPUs (AMD EPYC), summing to 2.5 min.", "r²SCAN+U single point with band energies, 2 runs (40 atoms, 90 k-points, spin-polarised): 2.1 min (bands at 30 k-points) and 5.3 min (bands at 92 k-points) on 16 vCPUs (Intel Xeon).", "Together these used 7.3 vCPU-hours."]}}